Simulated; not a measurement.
{"formula": "BaAuP", "space_group": "Cmcm", "property": "band gap", "method": {"name": "HSE06, without phonons or spin–orbit coupling, but for the values that name the coupling", "program": "dft", "known_error": "In our tests on 27 semiconductors to which it gave under 1 eV, HSE06 missed the measured gap by 0.2 eV on average."}, "notes": ["The change that spin–orbit coupling makes to the gap is from HSE06 made self-consistent with it.", "Coordinates of k are in the reciprocal axes of the conventional cell."], "caution": "Some of these results are doubtful; see the notes after them.", "values": {"band_gap_eV": 0.22, "gap_type": "direct", "valence_top_at": "zone-boundary point k = (0, 1, 0)", "conduction_bottom_at": "zone-boundary point k = (0, 1, 0)", "least_direct_gap_eV": 0.22, "band_gap_with_spin_orbit_eV": 0.18, "least_direct_gap_with_spin_orbit_eV": 0.18}, "structure": {"cell": {"a": 6.374, "b": 7.965, "c": 6.435}, "sites": [["Ba", "4c", 0, 0.3586, 0.25], ["Au", "4a", 0, 0, 0], ["P", "4c", 0, 0.7774, 0.25]], "relaxed_in": "r²SCAN+rVV10", "starting_structure": "a calculated one from the Alexandria database"}, "ground_state": {"method": "r²SCAN+rVV10", "program": "dft", "energy_above_hull_meV_per_atom": 49, "band_gap_eV": 0.0, "band_gap_with_spin_orbit_eV": 0.0, "magnetic_order": "none"}, "notes_on_the_results": {"notes": ["In so narrow a gap the coupling may have inverted the bands, which this calculation doesn't check.", "The remaining notes are on the crystal's structure and ground state.", "The crystal's relaxation began in space group Cmc2_1 with 6 atoms in the primitive cell, and ended within 0.03 Å of the higher symmetry of space group Cmcm.", "The crystal lies 49 meV per atom above another structure of this formula, one from the Materials Project in space group P6_3/mmc.", "The ground state's bands, in r²SCAN+rVV10, touch or overlap only slightly, and that functional can close a real gap."]}, "run_times": {"this_property": ["HSE06 single point with band energies, 3 runs (6 atoms, 108 k-points): from 16 s (bands at 4 k-points) to 20 s (bands at 1 k-point) on 16 vCPUs, summing to 53 s.", "HSE06+SOC single point with band energies, 3 runs (6 atoms, 108 k-points): from 2.1 min (bands at 1 k-point) to 3.0 min (bands at 4 k-points) on 16 vCPUs (AMD EPYC), summing to 7.9 min.", "Together these used 2.3 vCPU-hours."]}}